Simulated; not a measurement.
{"formula": "AuScO2", "space_group": "P6_3/mmc", "property": "band gap", "method": {"name": "HSE06, without phonons or spin–orbit coupling, but for the values that name the coupling", "program": "dft", "known_error": "In our tests on 150 semiconductors to which it gave 1 to 4 eV, HSE06 missed the measured gap by 0.3 eV on average, and was up to about 1 eV too narrow in ionic ones."}, "notes": ["The change that spin–orbit coupling makes to the gap is from HSE06 made self-consistent with it.", "In our tests on 16 gaps under 4 eV, HSE06 with the coupling was 0.2 eV narrower than measured on average, and it can be 1 eV narrower in an ionic crystal."], "values": {"band_gap_eV": 3.01, "gap_type": "direct", "valence_top_at": "M", "conduction_bottom_at": "M", "least_direct_gap_eV": 3.01, "band_gap_with_spin_orbit_eV": 2.75, "least_direct_gap_with_spin_orbit_eV": 2.75}, "structure": {"cell": {"a": 3.236, "c": 12.168}, "sites": [["Au", "2c", "1/3", "2/3", 0.25], ["Sc", "2a", 0, 0, 0], ["O", "4f", "1/3", "2/3", 0.082]], "relaxed_in": "r²SCAN", "starting_structure": "a calculated one from the Materials Project"}, "ground_state": {"method": "r²SCAN", "program": "dft", "energy_above_hull_meV_per_atom": 17, "band_gap_eV": 2.24, "band_gap_with_spin_orbit_eV": 2.11, "magnetic_order": "none"}, "run_times": {"this_property": ["HSE06 single point with band energies, 2 runs (8 atoms): 8 s (50 k-points, bands at 1 k-point) and 10 s (98 k-points, bands at 5 k-points) on 16 vCPUs (AMD EPYC).", "HSE06+SOC single point with band energies (8 atoms, 50 k-points, bands at 1 k-point): 49 s on 16 vCPUs (AMD EPYC).", "Together these used 18 vCPU-minutes."]}}